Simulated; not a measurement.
{"formula": "Rb3Tl3CaBr8", "space_group": "R-3m", "property": "orbital make-up of the electronic states", "method": {"name": "r²SCAN+rVV10, with Löwdin's projections of the states", "program": "our DFT code", "known_error": "In our tests on 61 crystals, our DFT code and VASP agreed within 0.05 eV on a centre and 1 point on a share nine times in ten, but another choice of orbitals often changes a share by 10 to 60% of itself, and typically moves a centre by 0.1 eV, or by 0.3 for an early metal's d and 0.7 for a metal's p."}, "notes": ["Our DFT code projects the states on free atoms' orbitals, made orthogonal by Löwdin's method, and our own script averages over energy, so counts and shares are approximate.", "A shell's centre is the mean energy of the middle 80% of its filled states, over all its element's atoms, and its marks are the means around their 10% and 90% points. Its count includes its share of the bonds, so a formally empty shell has one too.", "Energies are from the valence-band top, and states are counted down to −17 eV. A shell may have gaps between its marks, so its centre is a mean and needn't be a level. Weight in a distant band can pull a mark far out, and the centre too.", "The shares of the highest filled and the lowest empty state are means over any states that are degenerate with them. Those within 0.3 eV can differ, since a flatter band nearby can outweigh that state.", "The rest of the states lies in shells that aren't named, such as most elements' outer s, or in no orbital, as between the atoms. Most metals' empty p shells aren't projected on, so their neighbours' counts and shares take in part of that weight.", "The empty d shell of Ca is projected on for the shares, and not for the counts.", "The d shell of Ca is wide enough to take in part of the neighbours' states, so its weight in the filled states can be too high.", "These states are calculated without spin–orbit coupling, which would split Br 4p, Rb 4p and Tl 6p.", "The remaining notes are on the crystal's structure and ground state.", "Without spin–orbit coupling, the gap in r²SCAN+rVV10 of a halide of Tl or Pb is typically about 10% too narrow.", "With spin–orbit coupling a gap in r²SCAN+rVV10 is usually too narrow, so it needn't be nearer the real one than the gap without."], "structure": {"cell": {"a": 9.351, "c": 23.571}, "sites": [["Rb", "9d", 0.5, 0, 0.5], ["Tl", "9e", 0.5, 0, 0], ["Ca", "3a", 0, 0, 0], ["Br", "6c", 0, 0, 0.2522], ["Br", "18h", 0.1471, 0.8529, 0.0712]], "relaxed_in": "r²SCAN+rVV10", "starting_structure": "a calculated one from the Alexandria database"}, "values": {"filled_shells": {"Rb 4p": {"electrons_per_atom": 6.0, "centre_eV": -9.5, "lower_mark_eV": -9.6, "upper_mark_eV": -9.4}, "Tl 6s": {"electrons_per_atom": 2.0, "centre_eV": -3.25, "lower_mark_eV": -4.2, "upper_mark_eV": -0.2}, "Tl 6p": {"electrons_per_atom": 0.8, "centre_eV": null, "lower_mark_eV": null, "upper_mark_eV": -1.3}, "Br 4p": {"electrons_per_atom": 5.6, "centre_eV": -1.36, "lower_mark_eV": -2.3, "upper_mark_eV": -0.6}}, "shares_within_0.3_eV_of_the_valence_band_top_percent": {"Br 4p": 71, "Tl 6s": 26, "Ca 3d": 1, "the rest": 2}, "shares_within_0.3_eV_of_the_conduction_band_bottom_percent": {"Tl 6p": 68, "Br 4p": 4, "Ca 3d": 1, "the rest": 27}, "shares_of_the_highest_filled_state_percent": {"Br 4p": 74, "Tl 6s": 25, "the rest": 1}, "shares_of_the_lowest_empty_state_percent": {"Tl 6p": 65, "Br 4p": 3, "the rest": 32}}, "ground_state": {"method": "r²SCAN+rVV10", "program": "our DFT code", "energy_above_hull_meV_per_atom": 41, "magnetic_order": "none"}, "notes_on_the_results": {"notes": ["Part of Tl 6p lies far down, among the s bands, which pull its lower mark down to −13.6 eV, and can pull its centre too, which comes out at −3.57 eV, so neither is given as a value.", "The highest energy at which Rb 4p holds most of the states is −9.40 eV, and the next band begins 5.15 eV above that."]}, "run_times": {"this_property": ["Our DFT code, r²SCAN+rVV10 single point with density of states, 2 runs (15 atoms, 4×4×4 k-mesh, 8×8×8 k-mesh for the density of states): 27 to 46 s each on 16 vCPUs.", "Of these, the runs added for the analysis of the shells (methods run: r²SCAN+rVV10) used 7.2 vCPU-minutes.", "Of these, the runs added for the analysis of the band edges (methods run: r²SCAN+rVV10) used 12 vCPU-minutes.", "A calculation may also rest on runs that weren't added for it."]}}